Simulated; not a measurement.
{"material": "amorphous B₀.₆Sc₀.₄O₁.₅ on monolayer WSe₂", "family": "amorphous insulators on monolayer channels", "design": {"channel": "WSe2", "host": "B", "guest": "Sc", "share": 0.4, "nitrogen": 0}, "what": "one cell of amorphous B₀.₆Sc₀.₄O₁.₅", "formula": "Sc19B29O72", "method": "Quenched from the melt with the learned potential PET-MAD, which also gave the vibrations, and relaxed with its cell in r²SCAN (our DFT code). The gap with vibrations is from one snapshot, so its difference from the gap at rest is noisy. A gap is at Γ. It passes over one filled level for every 20 anions, and up to as many empty ones that are spread over fewer than ten atoms. The optical permittivity is from r²SCAN in VASP.", "check_against_measurements": {"summary": "This method failed its check, against 20 barriers for holes by photoemission on MoS₂ and WS₂ of one or more layers. A change of insulator was 1.31 eV off (root mean square), where 0.5 was allowed and predicting no change gives 1.28. The values were 1.0 eV off, and the worst, one each of TiO₂ and ZnO, 2.5 eV. Three changes of channel on silica were 0.95 eV off, against 0.57. Six conduction edges by internal photoemission were from 0.4 eV too low to 1.4 eV too high. These figures are from before hydrogen was tethered to the anions in the melt. The channel's gap, which the barrier for electrons subtracts, is unchecked, as are the density, the permittivity and the bonds.", "properties": {}}, "caveats": ["By our own rule, a cell is partly crystallised if its cations' strongest Bragg peak is over half a perfect crystal's. Glassy ones have 0.15 to 0.4 of it, and some lie between.", "The hybrid's gaps of these glasses can miss those of real films by about 2 eV either way. Silica's is 9.9 eV against a measured 8.9 (Afanas'ev and Stesmans, 2000)."], "quench_ps": 14.7, "partly_crystallised": false, "density_g_cm3": 2.476, "optical_permittivity_zz": 2.797, "gap_ev": {"r2scan": 4.669, "hse06": 6.014, "dielectric_dependent_pbe0": 7.95, "dielectric_dependent_pbe0_with_vibrations": 8.005}, "cations": {"B": {"anions_around": 2.897, "median_bond_angstrom": 1.372}, "Sc": {"anions_around": 6.105, "median_bond_angstrom": 2.127}}, "largest_force_left_ev_angstrom": 0.034, "structure_from_learned_potential": {"lattice_angstrom": [[11.66, 0.0, 0.0], [0.0, 11.66, 0.0], [0.0, 0.0, 11.66]], "sites_fractional": [["O", 0.8851, 0.4835, 0.0128], ["O", 0.8822, 0.6929, 0.4024], ["O", 0.6356, 0.0102, 0.9698], ["O", 0.7486, 0.1824, 0.8411], ["B", 0.0136, 0.7436, 0.1185], ["O", 0.2819, 0.7075, 0.2896], ["B", 0.2989, 0.6253, 0.6164], ["O", 0.0001, 0.6328, 0.0857], ["B", 0.7717, 0.3269, 0.2181], ["O", 0.4808, 0.8568, 0.2514], ["O", 0.2589, 0.7037, 0.5539], ["O", 0.2633, 0.9463, 0.1803], ["Sc", 0.3648, 0.4212, 0.7966], ["O", 0.8733, 0.0014, 0.4679], ["B", 0.4456, 0.5521, 0.006], ["O", 0.6952, 0.3203, 0.6639], ["B", 0.1397, 0.4165, 0.9075], ["B", 0.5972, 0.429, 0.9484], ["B", 0.4936, 0.9602, 0.6968], ["B", 0.6295, 0.9569, 0.547], ["Sc", 0.7049, 0.1938, 0.0108], ["O", 0.4482, 0.2802, 0.3324], ["Sc", 0.435, 0.3083, 0.5147], ["B", 0.8822, 0.6977, 0.5231], ["O", 0.2795, 0.7776, 0.8189], ["B", 0.4715, 0.7582, 0.9752], ["Sc", 0.3196, 0.108, 0.2191], ["O", 0.3472, 0.2623, 0.9523], ["B", 0.7522, 0.659, 0.1254], ["O", 0.5938, 0.5515, 0.6004], ["O", 0.6636, 0.022, 0.4524], ["B", 0.254, 0.2796, 0.0227], ["O", 0.6936, 0.8748, 0.5911], ["O", 0.8471, 0.3948, 0.2856], ["O", 0.4226, 0.1088, 0.0736], ["O", 0.9896, 0.8338, 0.0368], ["Sc", 0.7403, 0.4964, 0.6653], ["B", 0.1025, 0.4691, 0.3129], ["O", 0.5392, 0.025, 0.7879], ["O", 0.7094, 0.3908, 0.9749], ["O", 0.186, 0.5424, 0.3478], ["O", 0.0093, 0.4478, 0.3884], ["Sc", 0.0257, 0.0889, 0.3953], ["B", 0.952, 0.1029, 0.9803], ["O", 0.9492, 0.9911, 0.262], ["O", 0.8207, 0.2528, 0.1413], ["O", 0.6961, 0.8924, 0.8256], ["O", 0.7989, 0.5022, 0.8259], ["O", 0.6575, 0.3412, 0.2421], ["O", 0.7469, 0.7136, 0.0314], ["O", 0.3621, 0.5181, 0.9395], ["B", 0.3912, 0.8007, 0.7995], ["Sc", 0.9485, 0.8526, 0.3824], ["O", 0.0905, 0.7695, 0.8672], ["O", 0.9034, 0.8493, 0.8572], ["O", 0.4705, 0.0488, 0.2991], ["O", 0.9875, 0.2502, 0.3268], ["O", 0.0894, 0.157, 0.5454], ["O", 0.9496, 0.1455, 0.8721], ["Sc", 0.0912, 0.9611, 0.1663], ["Sc", 0.806, 0.0619, 0.1953], ["B", 0.4417, 0.9349, 0.3292], ["Sc", 0.5576, 0.9751, 0.1319], ["O", 0.7655, 0.4023, 0.5014], ["Sc", 0.7897, 0.5407, 0.3874], ["O", 0.7243, 0.9168, 0.1558], ["B", 0.2026, 0.7684, 0.9085], ["O", 0.3416, 0.549, 0.6781], ["O", 0.0742, 0.5093, 0.94], ["O", 0.5244, 0.9923, 0.5891], ["O", 0.146, 0.1116, 0.2669], ["O", 0.5425, 0.2183, 0.9483], ["O", 0.4572, 0.4693, 0.4682], ["O", 0.4646, 0.8611, 0.0268], ["Sc", 0.5039, 0.4409, 0.2916], ["O", 0.4785, 0.7473, 0.8586], ["B", 0.2805, 0.5877, 0.2908], ["B", 0.8024, 0.4611, 0.9316], ["B", 0.5575, 0.5307, 0.4939], ["Sc", 0.3423, 0.7959, 0.1475], ["O", 0.0992, 0.4132, 0.2119], ["O", 0.4399, 0.2918, 0.6883], ["O", 0.1011, 0.9159, 0.4171], ["B", 0.9963, 0.8151, 0.9147], ["Sc", 0.0824, 0.2499, 0.1683], ["O", 0.1964, 0.4058, 0.8102], ["B", 0.6219, 0.9749, 0.859], ["O", 0.3681, 0.9153, 0.4157], ["B", 0.1748, 0.2218, 0.5345], ["O", 0.044, 0.1032, 0.054], ["O", 0.6162, 0.5539, 0.3925], ["O", 0.7576, 0.6052, 0.2178], ["B", 0.7764, 0.0536, 0.43], ["Sc", 0.5815, 0.25, 0.7729], ["O", 0.924, 0.7951, 0.5703], ["B", 0.6927, 0.3225, 0.5457], ["O", 0.3662, 0.5264, 0.2434], ["O", 0.8521, 0.0584, 0.7143], ["Sc", 0.5953, 0.1839, 0.325], ["O", 0.0397, 0.7867, 0.2223], ["O", 0.2554, 0.245, 0.1331], ["Sc", 0.7763, 0.8853, 0.9882], ["O", 0.1509, 0.3285, 0.9922], ["B", 0.9881, 0.5415, 0.0112], ["O", 0.7781, 0.1408, 0.3522], ["O", 0.6416, 0.1254, 0.1641], ["O", 0.6092, 0.262, 0.4889], ["B", 0.4385, 0.1917, 0.9946], ["O", 0.5528, 0.4148, 0.8423], ["B", 0.9497, 0.3592, 0.3345], ["B", 0.8481, 0.1291, 0.8044], ["O", 0.2617, 0.2816, 0.5152], ["O", 0.4158, 0.8761, 0.7128], ["O", 0.5407, 0.4838, 0.0369], ["Sc", 0.8295, 0.8938, 0.6914], ["O", 0.8355, 0.6035, 0.5713], ["O", 0.4565, 0.6655, 0.0485], ["O", 0.2284, 0.7689, 0.0199], ["O", 0.849, 0.0563, 0.0212], ["Sc", 0.2381, 0.8148, 0.4228]]}, "structure_after_r2scan": {"lattice_angstrom": [[11.74, 0.201, 0.01], [0.201, 11.349, -0.07], [0.01, -0.07, 11.681]], "sites_fractional": [["O", 0.8787, 0.4821, 0.0063], ["O", 0.8689, 0.6941, 0.3957], ["O", 0.6449, 0.0057, 0.9733], ["O", 0.7541, 0.1834, 0.8461], ["B", 0.0128, 0.7356, 0.1147], ["O", 0.2901, 0.7013, 0.2799], ["B", 0.2927, 0.6299, 0.6073], ["O", 0.005, 0.6227, 0.0778], ["B", 0.7678, 0.3281, 0.2213], ["O", 0.4994, 0.8385, 0.2455], ["O", 0.2635, 0.7093, 0.5381], ["O", 0.2799, 0.9353, 0.2376], ["Sc", 0.3583, 0.4177, 0.7894], ["O", 0.8806, 0.9948, 0.4645], ["B", 0.4277, 0.5449, 0.0021], ["O", 0.692, 0.3142, 0.6611], ["B", 0.1375, 0.4002, 0.8995], ["B", 0.589, 0.4292, 0.9471], ["B", 0.505, 0.9832, 0.6954], ["B", 0.6319, 0.9749, 0.5481], ["Sc", 0.7087, 0.1926, 0.0156], ["O", 0.4391, 0.2562, 0.3298], ["Sc", 0.432, 0.2892, 0.5194], ["B", 0.8645, 0.7004, 0.5158], ["O", 0.2909, 0.8637, 0.8441], ["B", 0.4635, 0.7586, 0.9664], ["Sc", 0.3375, 0.1227, 0.2392], ["O", 0.3503, 0.2474, 0.9535], ["B", 0.7273, 0.656, 0.1239], ["O", 0.5695, 0.5403, 0.6039], ["O", 0.6721, 0.0283, 0.45], ["B", 0.2584, 0.2715, 0.0231], ["O", 0.6877, 0.887, 0.5974], ["O", 0.8396, 0.3994, 0.2888], ["O", 0.4336, 0.1054, 0.0866], ["O", 0.9796, 0.8257, 0.0347], ["Sc", 0.7233, 0.5001, 0.665], ["B", 0.0967, 0.4732, 0.3055], ["O", 0.5549, 0.037, 0.791], ["O", 0.7024, 0.3958, 0.9752], ["O", 0.1807, 0.5455, 0.339], ["O", 0.0071, 0.4525, 0.3823], ["Sc", 0.0312, 0.0894, 0.3929], ["B", 0.9581, 0.0974, 0.9831], ["O", 0.9652, 0.9859, 0.2609], ["O", 0.8192, 0.2545, 0.1421], ["O", 0.6993, 0.8826, 0.8262], ["O", 0.7865, 0.5046, 0.8231], ["O", 0.6535, 0.3394, 0.2461], ["O", 0.727, 0.7037, 0.026], ["O", 0.3448, 0.506, 0.9395], ["B", 0.3954, 0.8377, 0.8015], ["Sc", 0.964, 0.8436, 0.3811], ["O", 0.1059, 0.8151, 0.8702], ["O", 0.905, 0.8284, 0.8514], ["O", 0.4903, 0.0331, 0.3017], ["O", 0.987, 0.2519, 0.3188], ["O", 0.0747, 0.1692, 0.5474], ["O", 0.9549, 0.1424, 0.8757], ["Sc", 0.1147, 0.9533, 0.17], ["Sc", 0.8207, 0.0544, 0.1934], ["B", 0.4677, 0.9163, 0.3324], ["Sc", 0.5714, 0.9664, 0.1342], ["O", 0.7579, 0.4057, 0.5028], ["Sc", 0.7646, 0.5472, 0.387], ["O", 0.7406, 0.9058, 0.1562], ["B", 0.207, 0.8422, 0.9222], ["O", 0.3229, 0.5537, 0.6786], ["O", 0.0639, 0.4933, 0.9253], ["O", 0.5325, 0.0297, 0.5914], ["O", 0.1564, 0.1145, 0.2697], ["O", 0.5466, 0.2182, 0.9575], ["O", 0.4393, 0.4551, 0.4693], ["O", 0.4713, 0.8607, 0.0242], ["Sc", 0.4944, 0.4281, 0.2956], ["O", 0.4655, 0.7517, 0.8492], ["B", 0.2774, 0.5803, 0.2824], ["B", 0.7931, 0.4632, 0.9285], ["B", 0.5345, 0.5219, 0.497], ["Sc", 0.3555, 0.801, 0.152], ["O", 0.0919, 0.4179, 0.2029], ["O", 0.4431, 0.283, 0.6896], ["O", 0.1109, 0.9166, 0.4184], ["B", 0.9995, 0.8192, 0.9138], ["Sc", 0.0885, 0.2483, 0.1665], ["O", 0.1958, 0.3849, 0.8028], ["B", 0.6313, 0.9734, 0.8618], ["O", 0.4125, 0.8913, 0.4287], ["B", 0.1665, 0.222, 0.5429], ["O", 0.0485, 0.0969, 0.058], ["O", 0.5911, 0.5496, 0.3965], ["O", 0.7279, 0.6058, 0.2182], ["B", 0.7862, 0.0526, 0.4276], ["Sc", 0.5861, 0.2453, 0.7765], ["O", 0.9226, 0.7869, 0.5675], ["B", 0.6883, 0.3225, 0.5439], ["O", 0.3587, 0.5079, 0.2351], ["O", 0.8574, 0.0516, 0.7199], ["Sc", 0.6041, 0.1714, 0.3271], ["O", 0.0473, 0.7763, 0.2172], ["O", 0.262, 0.2457, 0.1359], ["Sc", 0.784, 0.8715, 0.9871], ["O", 0.1538, 0.3175, 0.9893], ["B", 0.9837, 0.5318, 0.0022], ["O", 0.7885, 0.1408, 0.35], ["O", 0.6526, 0.1178, 0.1673], ["O", 0.6065, 0.2659, 0.4828], ["B", 0.445, 0.1859, 0.0026], ["O", 0.5479, 0.4156, 0.84], ["B", 0.9463, 0.3638, 0.3307], ["B", 0.8539, 0.1265, 0.8093], ["O", 0.2607, 0.2667, 0.5243], ["O", 0.4302, 0.8979, 0.707], ["O", 0.5263, 0.481, 0.035], ["Sc", 0.8295, 0.886, 0.6919], ["O", 0.7978, 0.6191, 0.5638], ["O", 0.4327, 0.6653, 0.0352], ["O", 0.2184, 0.8528, 0.0374], ["O", 0.8561, 0.0496, 0.0199], ["Sc", 0.2615, 0.8285, 0.4061]]}, "run_times": ["r²SCAN and HSE06 on the channel in our DFT code, 2 runs (3 to 12 atoms): 24 to 45 s each on 16 vCPUs (AMD EPYC, Intel Xeon).", "melt, quench and vibrations of the glass with PET-MAD, 6 runs (120 atoms): 2,357 to 3,299 s each on 4 vCPUs (AMD EPYC).", "r²SCAN relaxation of the glass in our DFT code, 6 runs (120 atoms): 150 to 556 s each on 16 vCPUs (AMD EPYC).", "levels of the glass in our DFT code, once with HSE06 and twice with dielectric-dependent PBE0, 6 runs (120 atoms): 279 to 596 s each on 16 vCPUs (AMD EPYC, Intel Xeon).", "melt and quench of the film with PET-MAD, 16 runs (157 atoms): 1,929 to 2,889 s each on 4 vCPUs (AMD EPYC).", "relaxation of the sheet on the film with PET-MAD and D3, 16 runs (193 atoms): 492 to 846 s each on 4 vCPUs (AMD EPYC).", "r²SCAN+rVV10 relaxation of the stack in our DFT code, 16 runs (193 atoms): 77 to 153 s each on 16 vCPUs (AMD EPYC, Intel Xeon)."]}